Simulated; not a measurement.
{"formula": "TiPd2", "space_group": "I4/mmm", "property": "core-level shift in X-ray photoemission", "of": {"line": "Ti 2p", "reference": "titanium, in space group 194"}, "method": {"name": "r²SCAN without spin–orbit coupling, with a core electron lifted to the Fermi level on one atom in a supercell of 27 atoms, and the valence electrons relaxed (ΔSCF). Our own script subtracts the reference crystal's result", "program": "VASP 6.6.1", "known_error": "In our tests on 43 lines of metals it missed the measured shifts by 0.3 eV on average, and Pd's and Pt's in intermetallics were about 0.6 too high."}, "notes": ["A positive shift is a higher binding energy than the reference's. The initial-state part is from the level's depth in the ground state, and the screening part is positive where the hole is screened less well than in the reference. Satellites, vibrations and surfaces are left out.", "The level's depth is from the crystal's own cell, and the screening part from two runs of the supercell with the same settings, with the hole and without. There the hole's atom is a species of its own, and the others may have softer PAW files.", "The reference was calculated at its measured structure."], "values": {"binding_energy_from_the_fermi_level_eV": 454.44, "binding_energy_shift_eV": 0.64, "initial_state_part_eV": 0.69, "screening_part_eV": -0.05, "counted_from": "the Fermi level", "reference_counted_from": "the Fermi level"}, "structure": {"cell": {"a": 3.244, "c": 8.681}, "sites": [["Ti", "2a", 0, 0, 0], ["Pd", "4e", 0, 0, 0.3429]], "relaxed_in": "r²SCAN", "starting_structure": "a calculated one from the Materials Project"}, "ground_state": {"method": "r²SCAN", "program": "our DFT code", "energy_above_hull_meV_per_atom": 0, "magnetic_order": "none"}, "run_times": {"this_property": ["VASP, r²SCAN ground state with its core levels, 2 runs: 37 s (2 atoms, 6,776 k-points) and 64 s (3 atoms, 4,608 k-points) on 16 vCPUs (AMD EPYC).", "VASP, r²SCAN ΔSCF core-level binding energy from a ground state and a core-hole run, 2 runs (4×4×4 k-mesh): 5.4 min (27 atoms) and 8.3 min (36 atoms) on 16 vCPUs (AMD EPYC).", "Together these used 4.1 vCPU-hours.", "Its runs, timed or not, include those on its reference."]}}